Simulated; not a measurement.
{"formula": "LiAl(PO4)(OH)", "space_group": "P-1", "property": "the electronic and static permittivities, Born charges and optical vibrations at Γ", "method": {"name": "the dielectric response, starting from the crystal as relaxed in revPBE", "program": "our DFT code", "run_in": "revPBE", "as_run": ["Our DFT code calculated the response to a field and the vibrations at Γ by perturbation theory in revPBE, for the relaxed crystal."], "by_quantity": ["birefringence: revPBE, of the electrons alone, at long wavelengths; in size", "refractive index: revPBE, of the electrons alone, at long wavelengths"], "in_general": "Perturbation theory gives the electronic permittivity and, except in most magnets, the Born charges. Where it can't take the ground state's functional, another stands in. Harmonic vibrations give the ions' part. Against measurements, r²SCAN's electronic permittivity was typically 5% off (HSE06's 2%), at worst 31% high or 66% low, and the top frequency 3%. Across 120 crystals, r²SCAN's static permittivity was typically 4% off below 20, and 21% above. Our DFT code gives the electrons' response and force constants. A repeat uses VASP. Our own scripts take slopes where runs give only forces or Berry phases, impose symmetry and sum rules, find the modes, and apply Gonze and Lee's formulas."}, "notes": ["Our DFT code calculated the response to a field and the vibrations at Γ by perturbation theory in revPBE, for the relaxed crystal."], "values": {"electronic_permittivity": 2.72, "static_permittivity": 7.8, "refractive_index": 1.651, "birefringence": 0.032, "lowest_optical_vibration_at_Γ_in_cm⁻¹": 128, "highest_vibration_at_Γ_without_the_longitudinal_shift_in_cm⁻¹": 3458, "highest_vibration_at_Γ_with_the_longitudinal_shift_in_cm⁻¹": 3479}, "structure": {"cell": {"a": 5.13, "b": 5.3, "c": 7.195, "alpha": 106.61, "beta": 109.09, "gamma": 98.02}, "sites": [["Li", "2i", 0.2528, 0.6082, 0.1841], ["Al", "1a", 0, 0, 0], ["Al", "1b", 0, 0, 0.5], ["H", "2i", 0.3342, 0.068, 0.3424], ["P", "2i", 0.3261, 0.6451, 0.766], ["O", "2i", 0.1267, 0.6791, 0.8917], ["O", "2i", 0.136, 0.9561, 0.2734], ["O", "2i", 0.2666, 0.7992, 0.6093], ["O", "2i", 0.2966, 0.3373, 0.6573], ["O", "2i", 0.3556, 0.2444, 0.0787]], "relaxed_in": "revPBE", "starting_structure": "a measured one from the Crystallography Open Database"}, "notes_on_the_results": {"notes": ["Electronic permittivity ε∞, with the ions held: principal values of 2.68, 2.72 and 2.78, with a mean of 2.72. Well below the gap and above the vibrations, the mean gives a refractive index of 1.651, and the birefringence is 0.032.", "Born charges in e, as means over directions, with their range over an element's sites: Li +1.12, Al +3.18 to +3.30, H +0.52, P +3.37, O −1.71 to −1.48.", "Static permittivity, with the ions free and the cell held: principal values of 7.29, 7.78 and 8.43, with a mean of 7.84. Of the 5.11 that the ions add to the mean, 0.65 comes from the vibration at 414 cm⁻¹ (kinetic energy 48% Al, 38% O and 10% Li), 0.57 from that at 435 cm⁻¹ (61% O and 23% Al) and 0.49 from that at 336 cm⁻¹ (63% Al, 24% O and 11% Li). The lowest vibration that adds 0.1 or more is at 181 cm⁻¹ (66% O and 26% Li), and adds 0.29. The polar vibrations' mean frequency, weighted by what each adds and taken over inverse squares, is 326 cm⁻¹.", "Optical vibrations at Γ, without the longitudinal shift, run from 128 to 3458 cm⁻¹, and number 51. The lowest one's kinetic energy is 89% O and 10% P, and the highest one's 94% H. With the field that a long polar wave brings, the highest frequency in any direction is 3479 cm⁻¹."]}, "run_times": {"this_calculation": ["Our DFT code, revPBE DFPT Γ-point phonons, permittivity and Born charges with their ground state (18 atoms, 60 k-points, further k-points of its own for the field's response): 40 s on 16 vCPUs (Intel Xeon)."]}}